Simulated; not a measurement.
{"formula": "NpBr4F", "space_group": "I4/m", "property": "band gap", "method": {"name": "HSE06, without phonons or spin–orbit coupling", "program": "dft", "known_error": "We have no test on such magnets, and in our tests on four magnetic dioxides of actinides HSE06 missed the measured gap by 0.3 eV on average."}, "notes": ["The least direct gap is taken within one spin.", "HSE06's band edges were sought on its k-mesh, at points where the ground state's bands lie at or near their edges, and where its own levels pointed to a narrower gap. So a place that symmetry doesn't fix is usually taken from those bands, and is only rough.", "Spin–orbit coupling, which is left out, splits a partly filled f shell, and may change this gap markedly.", "Coordinates of k are in the reciprocal axes of the conventional cell.", "The remaining notes are on the crystal's structure and ground state.", "A partly filled 5f shell has several states in r²SCAN, and a calculation can end in one that is up to 0.1 eV per atom above the lowest, with another gap and another ranking of the magnetic orders.", "The ground state's moments on neptunium are the spins alone, without the orbital moments that spin–orbit coupling brings. The real moments on neptunium, and their order, may be quite different, or they may vanish.", "r²SCAN puts the filled 5f levels of neptunium too high and the empty ones too low, so the real gap may be much wider than r²SCAN's, as it was by 1.5 to 2 eV in our tests of three dioxides.", "r²SCAN+rVV10 can choose the wrong magnetic order, or give one to a crystal that really has none."], "caution": "The crystal's structure or ground state is in some doubt; see the notes after the results.", "structure": {"cell": {"a": 9.21, "c": 4.462}, "sites": [["Np", "2a", 0, 0, 0], ["Br", "8h", 0.0749, 0.2755, 0], ["F", "2b", 0, 0, 0.5]], "relaxed_in": "r²SCAN+rVV10", "starting_structure": "a calculated one from the Alexandria database"}, "values": {"band_gap_eV": 1.67, "gap_type": "indirect", "valence_top_at": "near k = (0.23, 0.55, 0)", "conduction_bottom_at": "zone-boundary point k = (0.5, 0.5, 0)", "least_direct_gap_eV": 1.77, "least_direct_gap_at": "zone-boundary point k = (0.5, 0.5, 0)", "band_gap_with_spin_orbit_eV": null}, "ground_state": {"method": "r²SCAN+rVV10", "program": "dft", "energy_above_hull_meV_per_atom": 63, "band_gap_eV": 0.92, "band_gap_with_spin_orbit_eV": 0.9, "magnetic_order": "ferromagnetic", "kind_of_order_is_decided_in_this_method": false}, "notes_on_the_results": {"notes": ["Both edges belong to the majority spin.", "HSE06 with spin–orbit coupling isn't set up here for magnets. The change that the coupling makes in r²SCAN+rVV10 would leave a gap of 1.65 eV, but what it does to this partly filled shell there needn't hold in HSE06.", "The remaining notes are on the crystal's structure and ground state.", "The magnetic order is undecided, since an order that lay near or below parallel spins in rougher runs has no final run on this structure.", "A distortion to a lower symmetry shifts atoms by up to 0.02 Å, which is averaged out in the structure that is given."]}, "run_times": {"this_property": ["HSE06 single point with band energies, 2 runs (6 atoms, 45 k-points, bands at 9 k-points, spin-polarised): 2.9 to 6.6 min each on 16 vCPUs.", "PBEsol+U single point, 2 runs (6 atoms, 18 k-points, spin-polarised): 13 s to 1.7 min each on 4 vCPUs (Intel Xeon).", "PBEsol+U search for the lowest filling of the orbitals (6 atoms, 18 k-points, spin-polarised, light settings): 1.8 min on 4 vCPUs (Intel Xeon).", "Together these used 2.8 vCPU-hours."]}}